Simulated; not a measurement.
{"step": "Si–H + H in a bond of the channel → bare Si + H₂, in a cell of charge −1", "site": "a dangling bond on Si, backed by three C", "place": "0.8 Å into the 4H-SiC from interface 1, the Si face, (0001), of 4H-SiC under SiO₂", "stack": "SiO₂ on the polar faces of 4H-SiC", "series": ["H that takes the H off one passivated site (at H183, a dangling bond on Si, backed by three C) in a stack of SiO₂ on the polar faces of 4H-SiC, by that H", "the step X–H + H in a bond of the channel → bare X + H₂, in a cell of charge −1 (X is the site's own atom), at the dangling bonds in a stack of SiO₂ on the polar faces of 4H-SiC"], "model": "The clean cell has 282 atoms and is 11.1 × 11.1 Å in the plane. It repeats 15 Å of 4H-SiC and 11 Å of amorphous SiO₂, with no vacuum. In the plane the 4H-SiC has r²SCAN's lattice constant (a = 3.078 Å). The film is one small, fully bonded network of about 2.2 g/cm³, which stands in for the glass. Interface 1 has 11 Si–O bonds to the film, with one C adatom on three Si. Interface 2 has eight C–Si and three C–O bonds to the film. The cell is one of 48 networks that were annealed by switching bonds under a model of springs, with eight H atoms on chosen sorts of site. The learned potential PET-MAD relaxed the lowest, and r²SCAN chose among eight for a low energy, a clean gap, a small field in the channel and a usual density. The cell was aged until 47 anneals and pushes with PET-MAD proposed nothing that r²SCAN put 0.01 eV lower. r²SCAN then relaxed its atoms and its period. A real interface has many local structures, and this is only one.", "method": "Plane-wave PAW DFT in our DFT code, with waves that fade out about a cutoff of 510 eV and end at 561, the one k-point (¼, ¼, ¼) and 0.01 eV of Gaussian smearing. A model of springs sketched routes for this step, with its possible partners and the sides from which they meet. A learned potential followed those, and proposed 4 routes. The meta-GGA r²SCAN took a single point at each one's top, and relaxed the ends of the lowest 2, with all atoms free in a fixed lattice. It ran a climbing-image nudged elastic band of five inner images on 1 of them. The screened hybrid HSE06 then relaxed that route's ends and band again. The values in the double range-separated hybrid HISS are single points on HSE06's structures. A charge's periodic images are removed by this study's own solution of Komsa and Pasquarello's model for layered dielectrics. A band edge is the bulk's in the same functional, lined up by the potential in its layer. Every functional's start, top and end were solved with a search for lower electronic states. This is one step at one site of one model, and another mechanism can be lower. The energies have no vibrations, tunnelling or temperature.", "known_errors": "Against 10 measured activation energies of H₂'s reaction with dangling bonds and of the H's loss, with zero-point terms, HSE06 was 0.35 eV off on average (16% of their size). That missed our marks, but beat predicting no change between like cases. The others' mean misses were: HISS 0.36 eV (17%), r²SCAN 0.39 eV (18%). At the Si and Ge of a channel, its barriers counted from H₂ in the gas were on average 0.33 eV too low (21%), and its energies to free an H atom 0.48 eV too high (18%). Some of the measured barriers count from H₂ dissolved in the oxide, which could move that first error by 0.1 eV (6%) either way. Those are all in Si, SiGe, SiC or SiO₂, and no other material's, passivant's or step's energy was checked. This stack's HSE06 barrier for holes from 4H-SiC into amorphous SiO₂, at its (0001) face, is 0.64 eV (23%) under the median of 4 laboratories' measurements, which span 1.1 eV. This stack's HSE06 barrier for electrons from the valence edge of 4H-SiC into amorphous SiO₂, at its (0001) face, is 0.72 eV (12%) under one laboratory's measurement. In 162 cases drawn at random, a wider search from another seed found a top over 0.1 eV lower in r²SCAN for 11, by up to 1.05 eV (65% of its barrier). In 124 cases, VASP's r²SCAN barrier on the same structures differed by 0.01 eV on average (0.9%). A site alone was relaxed once from the clean stack's structure, with no search for lower forms. ", "notes": ["In HSE06 and r²SCAN H284 starts on C153 alone, and not midway in a bond.", "In HSE06 and r²SCAN the program warned that an end may lie above its minimum, which would make the barrier from it too low.", "In HSE06 the path from the start has to climb at least 1.54 eV out of a well past the top, which is more than its barrier. So no rate is given that way.", "In HSE06 the path passes a well of at least 1.54 eV, so it is more than one step, and only one of its tops was climbed.", "In HSE06 the path dips at least 1.41 eV under its end on that side of the top, so the barrier from that dip is higher.", "In r²SCAN the path from the start has to climb at least 1.60 eV out of a well past the top, which is more than its barrier. So no rate is given that way.", "In r²SCAN the path passes a well of at least 1.60 eV, so it is more than one step, and only one of its tops was climbed.", "In r²SCAN the path dips at least 1.48 eV under its end on that side of the top, so the barrier from that dip is higher.", "In r²SCAN another route's start, with the reactants placed otherwise, lies 0.18 eV under this one's, so the barrier from there is that much higher."], "conventions": "The reaction energy is the end's less the start's. Each is this route's own local minimum, with the reactants or the products side by side, and their lowest form can lie well under it. Atoms keep their numbers in the clean stack, but for added ones and the site's own H, which follow those, and z runs across the layers. Each near atom is given in one periodic image, so a bond may cross the cell's edge. An IAO charge is an atom's charge in our DFT code's intrinsic atomic orbitals. This thin cell's gap is wider than the bulk's, so it can hold a carrier on atoms that it would leave in a thick layer.", "bonds_in_HSE06": {"broken": ["C153–H284", "Si171–H283"], "formed": ["C152–Si178", "C153–Si178", "H283–H284"]}, "barrier_eV": {"HSE06": 0.31, "HISS": 0.35, "r²SCAN": 0.23}, "reverse_barrier_eV": {"HSE06": 1.07, "HISS": 1.01, "r²SCAN": 0.98}, "reaction_energy_eV": {"HSE06": -0.76, "HISS": -0.67, "r²SCAN": -0.75}, "eV over the neutral dangling bond alone, H₂ in the gas and an electron at the conduction edge of 4H-SiC": {"start": {"HSE06": 0.77, "HISS": 0.59, "r²SCAN": 0.85}, "top": {"HSE06": 1.08, "HISS": 0.93, "r²SCAN": 1.08}, "end": {"HSE06": 0.01, "HISS": -0.08, "r²SCAN": 0.1}}, "agreement_of_the_functionals": {"spread_of_the_barrier": "0.12 eV, or 39% of HSE06's barrier", "all_give_the_reaction_energy_one_sign": true}, "paths": {"HSE06": {"distance_along_it_angstrom": [0.0, 1.08, 2.2, 3.06, 4.14, 5.0, 6.05], "uncorrected_energy_eV": [0.0, 0.32, -1.45, -2.15, -0.62, -0.64, -0.75], "lengths_angstrom": {"C152–Si178": [2.55, 2.1, 1.98, 2.0, 1.98, 1.94, 1.93], "C153–Si178": [2.84, 2.77, 2.35, 2.0, 1.95, 1.91, 1.91], "C153–H284": [1.09, 1.35, 2.28, 2.54, 2.53, 2.99, 3.7], "Si171–H283": [1.46, 1.46, 1.46, 1.46, 1.81, 2.33, 2.89], "Si178–H284": [1.99, 1.58, 1.45, 1.51, 1.85, 2.49, 3.22], "H283–H284": [2.86, 2.39, 2.3, 2.22, 0.99, 0.77, 0.75]}}, "r²SCAN": {"distance_along_it_angstrom": [0.0, 1.03, 2.14, 2.99, 4.06, 5.04, 6.17], "uncorrected_energy_eV": [0.0, 0.24, -1.41, -2.21, -1.12, -0.61, -0.74], "lengths_angstrom": {"C152–Si178": [2.57, 2.12, 1.98, 1.99, 2.0, 1.94, 1.93], "C153–Si178": [2.87, 2.77, 2.36, 1.99, 1.98, 1.92, 1.91], "C153–H284": [1.09, 1.36, 2.26, 2.58, 2.47, 2.92, 3.69], "Si171–H283": [1.46, 1.46, 1.46, 1.46, 1.62, 2.24, 2.9], "Si178–H284": [1.98, 1.57, 1.45, 1.5, 1.66, 2.46, 3.2], "H283–H284": [2.84, 2.4, 2.3, 2.47, 1.28, 0.78, 0.75]}}}, "hydrogen's_vibrations_in_r²SCAN": {"moving_atoms_with_all_others_held": ["H283", "H284"], "harmonic_modes_per_cm": {"start": [761, 813, 854, 863, 2347, 2883], "top": ["739i", 783, 860, 990, 1698, 2332], "end": [236, 267, 391, 415, 527, 4304]}, "zero_point_energy_to_add_eV": {"barrier": {"H": -0.115, "D": -0.081}, "reverse_barrier": {"H": 0.032, "D": 0.023}, "reaction_energy": {"H": -0.148, "D": -0.104}}}, "electrons_in_HSE06": {"gap of 4H-SiC, eV": 3.13, "start": {"iao_charges": {"H283": -0.11, "H284": 0.19, "Si171": 0.93, "C153": -1.0, "Si178": 0.38}, "localised orbitals over the valence edge of 4H-SiC": [{"eV": 0.51, "spin": "both", "filling": 1.0, "largest_shares": {"C152": 0.17, "C160": 0.14, "Si178": 0.12, "C151": 0.04}}, {"eV": 2.01, "spin": "both", "filling": 1.0, "largest_shares": {"Si178": 0.36, "C152": 0.15, "C181": 0.14}}]}, "top": {"iao_charges": {"H283": -0.12, "H284": 0.07, "Si171": 0.93, "C153": -1.12, "Si178": 0.55}, "localised orbitals over the valence edge of 4H-SiC": [{"eV": 2.64, "spin": "both", "filling": 1.0, "largest_shares": {"C153": 0.21, "Si178": 0.2, "H284": 0.16, "C181": 0.1}}]}, "end": {"iao_charges": {"H283": 0.01, "H284": -0.01, "Si171": 0.27, "C153": -1.02, "Si178": 1.01}, "localised orbitals over the valence edge of 4H-SiC": [{"eV": 2.57, "spin": "both", "filling": 1.0, "largest_shares": {"Si171": 0.48}}]}}, "ends_in_HSE06": {"start": [{"atom": "H283", "bonds_angstrom": {"Si171": 1.459}}, {"atom": "H284", "bonds_angstrom": {"C153": 1.092}}, {"atom": "Si171", "bonds_angstrom": {"H283": 1.459, "C153": 1.833, "C156": 1.858, "C155": 1.891}, "bond_angles_degrees": [104.5, 106.4, 109.5, 111.8, 112.0, 112.3]}, {"atom": "C153", "bonds_angstrom": {"H284": 1.092, "Si138": 1.816, "Si171": 1.833, "Si179": 1.836}, "bond_angles_degrees": [98.1, 101.5, 111.8, 113.7, 114.9, 115.5]}, {"atom": "Si178", "bonds_angstrom": {"C181": 1.92, "C160": 2.016}, "bond_angles_degrees": [73.9]}], "end": [{"atom": "H283", "bonds_angstrom": {"H284": 0.749}}, {"atom": "H284", "bonds_angstrom": {"H283": 0.749}}, {"atom": "Si171", "bonds_angstrom": {"C156": 1.977, "C153": 1.978, "C155": 2.008}, "bond_angles_degrees": [101.9, 105.0, 105.3]}, {"atom": "C153", "bonds_angstrom": {"Si179": 1.834, "Si138": 1.872, "Si178": 1.906, "Si171": 1.978}, "bond_angles_degrees": [104.7, 107.3, 107.8, 109.4, 113.2, 114.1]}, {"atom": "Si178", "bonds_angstrom": {"C160": 1.844, "C153": 1.906, "C152": 1.931, "C181": 2.003}, "bond_angles_degrees": [73.7, 104.1, 108.5, 109.1, 125.6, 127.2]}]}, "near_atoms_in_HSE06_angstrom": {"start": {"H284": [0.2, -0.27, -0.82], "C153": [0.3, 0.8, -1.04], "Si178": [-0.77, -1.27, 0.6], "Si179": [-1.03, 1.85, -0.32], "Si171": [1.94, 1.18, -0.31], "H283": [1.7, 1.19, 1.13], "O277": [-1.07, 2.01, 1.31], "C152": [1.08, -2.38, -0.76], "C160": [-1.82, -1.58, -1.1], "Si138": [0.25, 0.69, -2.85], "Si176": [-3.1, -0.58, -0.3], "C163": [-2.74, 1.28, -0.83], "C181": [-2.51, -1.88, 1.15], "Si168": [2.68, -1.77, -0.14], "O226": [2.54, -1.5, 1.5], "C155": [3.24, -0.09, -0.81], "Si137": [1.07, -2.31, -2.63], "C123": [1.52, -0.59, -3.35], "C165": [-0.62, 3.61, -0.9], "H182": [-2.81, -1.98, 2.17], "C156": [2.38, 2.89, -0.88], "Si175": [-2.4, -3.13, -0.27], "Si211": [2.84, -0.81, 2.92], "O264": [2.85, 0.81, 2.91], "C124": [0.68, 2.42, -3.43], "O281": [1.94, -1.36, 4.16], "O247": [-1.7, 0.52, 4.56], "O241": [3.79, 3.0, 1.49], "Si220": [3.51, 2.29, 2.94], "Si174": [4.03, 3.28, -0.13]}, "top, those over 0.1 Å from the start": {"H284": [0.0, 0.0, 0.0], "Si178": [-0.59, -1.44, 0.25], "C181": [-2.32, -1.91, 1.11], "H182": [-2.52, -1.97, 2.16]}, "end, those over 0.1 Å from the start": {"H284": [0.12, -0.28, 2.74], "C153": [0.18, 0.58, -0.85], "Si178": [-0.44, -1.14, -0.32], "Si171": [1.89, 1.13, -0.02], "H283": [0.41, 0.25, 2.3], "C160": [-1.89, -1.61, -1.35], "Si138": [0.22, 0.62, -2.72], "Si176": [-3.0, -0.51, -0.38], "C181": [-1.92, -1.55, 0.96], "H182": [-1.95, -1.51, 2.05], "Si175": [-2.28, -3.06, -0.29]}}, "run_times": ["r²SCAN relaxation in our DFT code (282 atoms): 48 s on 16 vCPUs (AMD EPYC).", "r²SCAN single point with a search for lower states in our DFT code, 5 runs (281 to 283 atoms): 100 to 318 s each on 16 vCPUs (AMD EPYC, Intel Xeon).", "sketches of the reaction's routes from a model of springs: 6 s on 2 vCPUs (AMD EPYC).", "searches for saddles and their ends with a learned potential, and not DFT (283 atoms): 76 s on one shared H100.", "r²SCAN single point in our DFT code, 4 runs (283 atoms): 34 to 91 s each on 16 vCPUs (AMD EPYC, Intel Xeon).", "r²SCAN relaxation of a reaction's end in our DFT code, 7 runs (281 to 283 atoms): 63 to 205 s each on 16 vCPUs (AMD EPYC, Intel Xeon).", "r²SCAN elastic band in our DFT code (283 atoms): 2,258 s on 16 vCPUs (Intel Xeon).", "HSE06 relaxation in our DFT code (282 atoms): 221 s on 16 vCPUs (AMD EPYC).", "HSE06 single point with a search for lower states in our DFT code, 2 runs (281 to 282 atoms): 29 to 33 s each on one H200.", "HSE06 relaxation of a reaction's end in our DFT code, 3 runs (281 to 283 atoms): 336 to 832 s each on 16 vCPUs (AMD EPYC, Intel Xeon, Intel Xeon 6975P-C).", "HSE06 elastic band in our DFT code (283 atoms): 103 s on one H100.", "HSE06 single point with a search for lower states in our DFT code, 3 runs (283 atoms): 31 to 32 s each on one H100.", "HISS single point with a search for lower states in our DFT code, 3 runs (283 atoms): 46 to 50 s each on one H100.", "HISS single point with a search for lower states in our DFT code, 2 runs (281 to 282 atoms): 45 to 53 s each on one H200.", "r²SCAN displacements of hydrogen in our DFT code, 3 runs (283 atoms): 332 to 496 s each on 16 vCPUs (AMD EPYC, Intel Xeon)."]}